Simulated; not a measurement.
{"formula": "Sc4SnTe3", "space_group": "I4/mmm", "property": "band gap", "method": {"name": "HSE06, without phonons or spin–orbit coupling", "program": "dft", "known_error": "In our tests HSE06 closed several narrow gaps, of up to 0.3 eV, and an optical one of 0.75 eV. A zero can also be false where the real crystal has a lower symmetry."}, "notes": ["The calculation keeps the crystal's symmetry, so it could miss a gap that needs orbitals or charges to order, or atoms to pair."], "values": {"band_gap_eV": 0.0, "band_gap_with_spin_orbit_eV": null}, "structure": {"cell": {"a": 5.852, "c": 11.783}, "sites": [["Sc", "4c", 0, 0.5, 0], ["Sc", "4e", 0, 0, 0.2411], ["Sn", "2a", 0, 0, 0], ["Te", "2b", 0, 0, 0.5], ["Te", "4d", 0, 0.5, 0.25]], "relaxed_in": "r²SCAN+rVV10", "starting_structure": "a calculated one from the Alexandria database"}, "ground_state": {"method": "r²SCAN+rVV10", "program": "dft", "energy_above_hull_meV_per_atom": 39, "band_gap_eV": 0.0, "band_gap_with_spin_orbit_eV": 0.0, "magnetic_order": "none"}, "notes_on_the_results": {"notes": ["HSE06 with spin–orbit coupling wasn't run, since so plain a metal would have no gap with it either."]}, "run_times": {"this_property": ["HSE06 single point with band energies (8 atoms, 75 k-points, bands at 5 k-points): 21 s on 16 vCPUs (AMD EPYC)."]}}